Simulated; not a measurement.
{"material": "A free film of polar orthorhombic (Pca2₁) HfO2 with (001) faces, 6 layers of cations thick, in a 1×2 cell, at its crystal's own lattice, with 2 × (OH⁻ added on the polarisation's positive face and H⁺ added on its negative one) in the cell, doped with 1 × (1 La for Hf and 1 F for O) in the cell", "series": ["A free film of polar orthorhombic (Pca2₁) HfO2 with (001) faces, 6 layers of cations thick, in a 1×2 cell, at its crystal's own lattice, with 2 × (OH⁻ added on the polarisation's positive face and H⁺ added on its negative one) in the cell, doped with 1 × (a dopant's neutral group) in the cell. What changes is the dopant.", "A free film of HfO2, 6 layers of cations thick, with 4 in each, at its crystal's own lattice, doped with 1 × (1 La for Hf and 1 F for O) in the cell. What changes is the phase and its face.", "A free film of a compound in the phase polar orthorhombic (Pca2₁) with (001) faces, 6 layers of cations thick, in a 1×2 cell, at its crystal's own lattice, with 2 × (OH⁻ added on the polarisation's positive face and H⁺ added on its negative one) in the cell, doped with 1 × (1 La for the host's cation and 1 F for O) in the cell. What changes is the compound."], "method": "Plane-wave PAW DFT in VASP 6.6.1, with static nuclei and a 600 eV cutoff, on a neutral periodic film of Hf23LaO49H4F with 14 Å of vacuum and a dipole correction. It was cut from the crystal's r²SCAN+rVV10 structure (indexed on a cell of 5.225, 5.015 and 5.038 Å at 90.0°, 90.0° and 90.0°), with a face of 5.015 × 10.449 Å at 90.0°. Energies are on a 2×1 k-mesh that is shifted off Γ. Levels are on a 2×1 one with Γ, which can miss a band's edge, and so are HSE06's energies, as differences from r²SCAN+rVV10's. One-shot HSE06 is HSE06's energy and levels on r²SCAN+rVV10's orbitals, without self-consistency. There is no vibrational energy, substrate or electrode. The cell has 24 cation sites, 4 in each layer, so the dopants aren't dilute. At each depth the learned potential PET-MAD, with an electrostatic term of ours, searched their sites and surroundings, from the undoped film's r²SCAN+rVV10 structure. The dopants stay in the named layers of cations, or for an anion beside them, and anything that only balances their charge may lie about a layer further. The middle is only 2 layers under a face's, so it isn't the bulk. It is both central layers, which dopants may share, so the sign of the vacuum's step there can depend on which the search took. The faces' water and hydroxyls start as in the undoped film. Their protons may move, and their O may be replaced or taken, but they weren't otherwise searched again. A vacancy is the undoped film's site that ends empty, so one at an adsorbed water's or hydroxyl's place means that this has filled the vacancy in the lattice. r²SCAN+rVV10 relaxed the lowest few, with every atom free and steps from PET-MAD, and the other functionals' values are single points on the lowest that keeps the phase, or failing that the lowest. For the solution energy the undoped film takes up 1 cation of hexagonal La2O3 and 1 HF and gives off 1 cation of monoclinic HfO2 and 0.5 H2O, with molecules as free ones at 0 K. By our own mark, a doped film keeps its phase if the bonds of the half of its cations that lie furthest from the dopants are, as vectors, within 0.16 Å of the undoped film's on average.", "known_errors": ["r²SCAN+rVV10's segregation energies, against 4 estimated from annealed surfaces (Y in ZrO2 and Al2O3, Ca in MgO and Mg in Al2O3): 143% off on average (our mark is 50%), and 3 are too large in size; 4 of 4 have the right sign. This missed our marks. Their trends across dopants, and the solution energies, are unchecked.", "The crystals' ionisation energies in HSE06, one-shot or self-consistent, against 9 from photoemission on oxides and GaN: 7% off on average (our mark is 10%), and 3 are too large in size; the changes between them are 71% off (mark 50%), and 24 of 27 go the right way. This missed our marks.", "A search with twice the effort, from another seed, found a lower form, by over 0.05 eV a cell, in 3 of 35 of the dopants' depths that keep their phase. The largest gain was 1.05 eV a cell, or 70% of their mean solution energy.", "With hydrogen on the faces, the levels depend on which of several nearly tied arrangements is lowest. In 33 of our first 94 watered films with several forms, those within 0.1 eV of each other differed by over 0.5 eV in the vacuum's step, and by up to 1.9 eV, or 30% of an ionisation energy.", "In PBEsol, Quantum ESPRESSO's energies for each area differ from VASP's by 1.1% on average, in 82 of our bare films.", "On average over the 348 of our bare HfO2 films that had both, one-shot HSE06 differs from self-consistent HSE06 by 0.3% in the energy for each area, +0.05 eV (+0.6%) in the ionisation energy and +0.13 eV (+2.5%) in the gap.", "Another code, our DFT code, with its own PAW files, puts the polar, antipolar and tetragonal crystals' r²SCAN+rVV10 energies over the monoclinic's within 2.1 meV per cation of VASP's, and within 3.5%.", "A dopant's own empty level may be further off. One-shot gaps are wider than self-consistent ones by 10% in TiO2, 32% in CeO2, and within 5% of them in our other compounds that had both.", "A doped film often has several nearly tied forms, and which is lowest can change the vacuum's step by 1 eV, or as much as its whole size."], "doubts": ["Some of these results are doubtful; see the notes after them."], "thickness_at_the_crystal's_density_nm": 1.51, "the_polarisation's_positive_face": "bottom", "segregation_energy_eV_per_La": {"about": "The film's energy with the dopants there, over that with them in its middle.", "in the top layer": {"r²SCAN+rVV10": -2.103, "r²SCAN": -2.003, "PBEsol": -1.744, "LDA": -1.78, "one-shot HSE06": -1.963, "methods_agree_on_the_sign": "yes"}, "in the bottom layer": {"r²SCAN+rVV10": -1.595, "r²SCAN": -1.55, "PBEsol": -1.288, "LDA": -1.194, "one-shot HSE06": -1.473, "methods_agree_on_the_sign": "yes"}}, "about_the_edges": "Against the vacuum beside each face. The film's own edges are its last filled and first empty levels, wherever in the film they lie.", "the_undoped_film's_own_edges_eV": {"r²SCAN+rVV10": {"top": {"ionisation_energy": 5.83, "electron_affinity": 1.64}, "bottom": {"ionisation_energy": 6.91, "electron_affinity": 2.72}, "gap": 4.19}, "one-shot HSE06": {"top": {"ionisation_energy": 6.58, "electron_affinity": 1.32}, "bottom": {"ionisation_energy": 7.66, "electron_affinity": 2.4}, "gap": 5.26}}, "about_the_sites": "Coordinations are Hoppe's effective ones, with their weighted bond lengths, and charges are Bader's.", "with_the_dopants": {"in the top layer": {"search": "PET-MAD relaxed 860 starts, of which 0 left the phase, and r²SCAN+rVV10 relaxed 3. Of PET-MAD's starts, 2 came from the forms that like dopants or hosts take. The others ended +0.00 and +0.04 eV from this one.", "r²SCAN+rVV10_change_in_the_bonds_far_from_them_A": 0.01, "that_change_in_each_layer_from_the_top_A": [0.39, 0.17, 0.05, 0.02, 0.01, 0.0], "solution_energy_eV_per_La": {"r²SCAN+rVV10": -2.985, "r²SCAN": -2.889, "PBEsol": -2.651, "LDA": -2.969, "one-shot HSE06": -2.773, "methods_agree_on_the_sign": "yes"}, "change_from_the_undoped_film_in_the_top's_vacuum_over_the_bottom's_eV": {"r²SCAN+rVV10": -0.23, "r²SCAN": -0.23, "PBEsol": -0.2, "LDA": -0.21}, "the_film's_own_edges_eV": {"r²SCAN+rVV10": {"top": {"ionisation_energy": 5.59, "electron_affinity": 1.23}, "bottom": {"ionisation_energy": 6.9, "electron_affinity": 2.54}, "gap": 4.36}, "one-shot HSE06": {"top": {"ionisation_energy": 6.34, "electron_affinity": 0.99}, "bottom": {"ionisation_energy": 7.65, "electron_affinity": 2.3}, "gap": 5.35}}, "r²SCAN+rVV10_sites": [{"what": "La", "depth_under_the_top_layer_A": -0.36, "coordination": 3.9, "bond_A": 2.322, "bader_charge_e": 2.18}, {"what": "F", "depth_under_the_top_layer_A": -1.58, "distances_to_those_before_A": [2.87], "as": "1 F on 1 cation at 2.03 Å, -0.78 e"}]}, "in the middle": {"search": "PET-MAD relaxed 625 starts, of which 22 left the phase, and r²SCAN+rVV10 relaxed 3. Of PET-MAD's starts, 3 came from the forms that like dopants or hosts take. The others ended +0.01 and +0.15 eV from this one.", "r²SCAN+rVV10_change_in_the_bonds_far_from_them_A": 0.13, "that_change_in_each_layer_from_the_top_A": [0.59, 0.53, 0.26, 0.06, 0.02, 0.01], "solution_energy_eV_per_La": {"r²SCAN+rVV10": -0.883, "r²SCAN": -0.886, "PBEsol": -0.906, "LDA": -1.188, "one-shot HSE06": -0.809, "methods_agree_on_the_sign": "yes"}, "change_from_the_undoped_film_in_the_top's_vacuum_over_the_bottom's_eV": {"r²SCAN+rVV10": 1.12, "r²SCAN": 1.12, "PBEsol": 1.09, "LDA": 1.11}, "the_film's_own_edges_eV": {"r²SCAN+rVV10": {"top": {"ionisation_energy": 6.96, "electron_affinity": 2.68}, "bottom": {"ionisation_energy": 6.92, "electron_affinity": 2.63}, "gap": 4.29}, "one-shot HSE06": {"top": {"ionisation_energy": 7.72, "electron_affinity": 2.21}, "bottom": {"ionisation_energy": 7.68, "electron_affinity": 2.17}, "gap": 5.51}}, "r²SCAN+rVV10_sites": [{"what": "La", "depth_under_the_top_layer_A": 5.04, "coordination": 6.1, "bond_A": 2.361, "bader_charge_e": 2.15}, {"what": "F", "depth_under_the_top_layer_A": 3.83, "distances_to_those_before_A": [3.16], "as": "1 F on 2 cations at 2.14 Å, -0.79 e"}]}, "in the bottom layer": {"search": "PET-MAD relaxed 938 starts, of which 0 left the phase, and r²SCAN+rVV10 relaxed 3. Of PET-MAD's starts, 1 came from the forms that like dopants or hosts take. The others ended +0.03 and +0.16 eV from this one.", "r²SCAN+rVV10_change_in_the_bonds_far_from_them_A": 0.01, "that_change_in_each_layer_from_the_top_A": [0.0, 0.01, 0.02, 0.04, 0.15, 0.28], "solution_energy_eV_per_La": {"r²SCAN+rVV10": -2.478, "r²SCAN": -2.436, "PBEsol": -2.194, "LDA": -2.382, "one-shot HSE06": -2.283, "methods_agree_on_the_sign": "yes"}, "change_from_the_undoped_film_in_the_top's_vacuum_over_the_bottom's_eV": {"r²SCAN+rVV10": -0.04, "r²SCAN": -0.04, "PBEsol": -0.04, "LDA": -0.02}, "the_film's_own_edges_eV": {"r²SCAN+rVV10": {"top": {"ionisation_energy": 5.71, "electron_affinity": 1.65}, "bottom": {"ionisation_energy": 6.83, "electron_affinity": 2.77}, "gap": 4.06}, "one-shot HSE06": {"top": {"ionisation_energy": 6.47, "electron_affinity": 1.32}, "bottom": {"ionisation_energy": 7.59, "electron_affinity": 2.45}, "gap": 5.14}}, "r²SCAN+rVV10_sites": [{"what": "La", "depth_under_the_top_layer_A": 12.79, "coordination": 5.1, "bond_A": 2.402, "bader_charge_e": 2.19}, {"what": "F", "depth_under_the_top_layer_A": 13.61, "distances_to_those_before_A": [2.66], "as": "1 F on 3 cations at 2.54 Å, -0.79 e"}]}}, "r²SCAN+rVV10_structure_with_the_dopants_in_the_top_layer": {"cell_A": [[5.015, 0.0, 0.0], [0.0, 10.449, 0.0], [0.0, 0.0, 30.6]], "fractional_positions": {"H": "0.3099 0.1656 0.7706; 0.4702 0.6421 0.7637; 0.6839 0.4555 0.2421; 0.2973 0.1838 0.2294", "F": "0.1052 0.8307 0.7476", "O": "0.2840 0.1311 0.7418; 0.5179 0.6583 0.7339; 0.5265 0.3820 0.7327; 0.0651 0.4348 0.6756; 0.9299 0.1921 0.6735; 0.9227 0.6762 0.6720; 0.0811 0.9283 0.6695; 0.5446 0.8608 0.6572; 0.4561 0.1242 0.6557; 0.4478 0.6143 0.6528; 0.5415 0.3724 0.6498; 0.0790 0.3143 0.5911; 0.0806 0.8130 0.5907; 0.9376 0.0640 0.5906; 0.9203 0.5646 0.5904; 0.5493 0.8813 0.5723; 0.4666 0.1307 0.5719; 0.4587 0.6313 0.5707; 0.5442 0.3809 0.5702; 0.0841 0.4370 0.5105; 0.9255 0.1856 0.5094; 0.0818 0.9353 0.5086; 0.9301 0.6854 0.5083; 0.4599 0.1172 0.4896; 0.5466 0.3680 0.4890; 0.5504 0.8687 0.4886; 0.4631 0.6200 0.4882; 0.0821 0.3130 0.4307; 0.9232 0.0609 0.4280; 0.9186 0.5608 0.4278; 0.0951 0.8091 0.4277; 0.5396 0.3811 0.4079; 0.4552 0.1280 0.4077; 0.4607 0.6305 0.4048; 0.5581 0.8796 0.4043; 0.8935 0.2008 0.3530; 0.0887 0.9371 0.3506; 0.9319 0.6881 0.3491; 0.0774 0.4425 0.3490; 0.4278 0.1272 0.3269; 0.5300 0.3695 0.3264; 0.5470 0.8753 0.3190; 0.4661 0.6217 0.3183; 0.8652 0.0571 0.2838; 0.0519 0.3070 0.2712; 0.1139 0.8222 0.2667; 0.9226 0.5718 0.2641; 0.5319 0.3963 0.2436; 0.4216 0.1231 0.2420", "La": "0.7674 0.0194 0.7077", "Hf": "0.7010 0.5056 0.6926; 0.2865 0.2739 0.6922; 0.2518 0.7597 0.6908; 0.2796 0.9834 0.6135; 0.7409 0.2290 0.6125; 0.7351 0.7340 0.6124; 0.2645 0.4840 0.6097; 0.7387 0.0162 0.5301; 0.2747 0.2649 0.5300; 0.2721 0.7675 0.5295; 0.7329 0.5159 0.5294; 0.2665 0.4845 0.4490; 0.7332 0.2298 0.4481; 0.7434 0.7337 0.4473; 0.2715 0.9812 0.4471; 0.2571 0.2667 0.3690; 0.7173 0.5123 0.3663; 0.2950 0.7700 0.3645; 0.7332 0.0240 0.3632; 0.8008 0.7349 0.2908; 0.2295 0.9953 0.2872; 0.2313 0.4686 0.2860; 0.6969 0.2338 0.2843"}}, "notes_on_the_results": {"doubts": ["With the dopants in the middle, the bonds of a face's layer change by 0.59 Å, though the film passes our mark, so the values that count from it include that rearrangement."]}, "run_times": ["a crystal's r²SCAN+rVV10 relaxation in VASP, with steps from PET-MAD, 2 runs (5 to 12 atoms): 430 to 461 s each on 8 vCPUs (AMD EPYC).", "a search of the faces with the learned potential PET-MAD, 4 runs (36 to 78 atoms): 380 to 760 s each on 16 vCPUs (AMD EPYC, Intel Xeon).", "a film's r²SCAN+rVV10 relaxation in VASP, with steps from PET-MAD, 12 runs (78 atoms): 1,084 to 2,265 s each on 16 vCPUs (AMD EPYC, Intel Xeon).", "a search of the dopants' sites with the learned potential PET-MAD, 16 runs (78 atoms): 218 to 1,878 s each on 32 vCPUs (AMD EPYC, Intel Xeon).", "a search of the dopants' sites with the learned potential PET-MAD, 5 runs (78 atoms): 27 to 87 s each on 8 vCPUs (AMD EPYC, Intel Xeon).", "a film's single points in VASP, in r²SCAN+rVV10, r²SCAN, PBEsol and the LDA, with Bader's charges by critic2, 4 runs (78 atoms): 1,553 to 2,423 s each on 16 vCPUs (AMD EPYC).", "a film's one-shot HSE06 single point in VASP, after one in r²SCAN+rVV10, 4 runs (78 atoms): 570 to 1,046 s each on 32 vCPUs (AMD EPYC).", "a crystal's single points in VASP, in r²SCAN+rVV10, r²SCAN, PBEsol and the LDA, with Bader's charges by critic2, 2 runs (5 to 24 atoms): 186 to 327 s each on 8 vCPUs (AMD EPYC).", "a crystal's one-shot HSE06 single point in VASP, after one in r²SCAN+rVV10, 3 runs (5 to 24 atoms): 135 to 200 s each on 8 vCPUs (AMD EPYC).", "a crystal's r²SCAN+rVV10 relaxation in VASP, with steps from PET-MAD (12 atoms): 473 s on 16 vCPUs (AMD EPYC).", "a crystal's single points in VASP, in r²SCAN+rVV10, r²SCAN, PBEsol and the LDA, with Bader's charges by critic2 (12 atoms): 176 s on 16 vCPUs (AMD EPYC).", "a molecule's r²SCAN+rVV10 relaxation in VASP, and its single points in the other functionals, 2 runs (2 to 3 atoms): 457 to 496 s each on 16 vCPUs (AMD EPYC)."]}